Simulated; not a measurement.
{"material": "amorphous Ta₀.₆Dy₀.₄O₂.₁ on 4H-SiC", "family": "amorphous insulators on GaN and silicon carbide", "design": {"channel": "4H-SiC", "host": "Ta", "guest": "Dy", "share": 0.4, "nitrogen": 0}, "what": "one periodic stack of amorphous Ta₀.₆Dy₀.₄O₂.₁ and 4H-SiC(0001), with two interfaces", "formula": "Dy12Ta18C120H24O75Si120", "method": "Quenched from the melt with the learned potential PET-MAD, and partly relaxed in r²SCAN (our DFT code) with the channel's inner planes held. The barriers use this stack's line-up, HSE06 edges for the channel, and dielectric-dependent PBE0 edges for the vibrating glass. The channel is two mirrored halves, whose backs are capped with hydrogen and face each other across a gap.", "check_against_measurements": {"summary": "Barriers for holes were compared with 18 photoemission values from three groups, mostly of simple oxides on GaN. A change of insulator within one group's values was 0.63 eV off, against 1.03 eV for predicting no change, but among the metal oxides alone it was hardly better than predicting no change. Barriers for electrons failed the same check (1.6 eV off, no better than no change), and oxynitrides, the interface's own dipole and the other properties are unchecked.", "properties": {"barrier for holes": {"bar": "missed, with an error in a change of 0.63 eV, where 0.5 was allowed and predicting no change gives 1.03", "least_change_taken_as_resolved": "0.65 eV"}}, "failed": {"barrier for electrons": "an error in a change of 1.63 eV, against a bar of 0.50 and 1.60 for predicting no change"}}, "known_limit": "Against 12 measured cases on GaN and SiC, ten of this method's conduction edges were within about 0.8 eV, as often high as low. MgO's was about 3 eV too low, and that of an oxide of Al and Ti 1.5 eV too high. So a change in the barrier for electrons between insulators was no better than predicting none. Where our DFT code holds a lanthanide's 4f shell in the core, it uses pslibrary's PAW files with an added f projector. That projector was set by agreement with VASP, so a repeat in VASP isn't wholly independent.", "caveats": ["The learned potential treated Dy as Y. DFT has Dy with its 4f shell in the core, so the edges leave out any 4f levels.", "By our own rule, a cell is partly crystallised if its cations' strongest Bragg peak is over half a perfect crystal's. Glassy ones have 0.15 to 0.4 of it, and some lie between.", "The hybrid's gaps of these glasses can miss those of real films by about 2 eV either way. Silica's is 9.9 eV against a measured 8.9 (Afanas'ev and Stesmans, 2000), and MgO's barriers on GaN are 2.3 eV for holes and 0.1 for electrons, against a measured 1.2 and 2.8 (Supardan and colleagues, 2019)."], "quench_ps": 13.8, "partly_crystallised": false, "strongest_bragg_peak_of_the_cations": 0.363, "barriers_ev": {"electrons": -0.165, "holes": 2.983}, "r2scan_gap_at_one_k_point_ev": 2.059, "largest_force_left_ev_angstrom": 0.132, "structure_from_learned_potential": {"lattice_angstrom": [[9.228, 5.328, 0.0], [-9.228, 5.328, 0.0], [0.0, 0.0, 45.607]], "sites_fractional": [["Si", 0.002, 0.5038, 0.6021], ["Si", 0.1684, 0.8379, 0.6], ["Si", 0.0038, 0.0063, 0.6002], ["Si", 0.1691, 0.3398, 0.6022], ["Si", 0.336, 0.6708, 0.6012], ["Si", 0.3412, 0.1737, 0.6036], ["Si", 0.5047, 0.5015, 0.6018], ["Si", 0.6684, 0.836, 0.6004], ["Si", 0.5035, 0.0026, 0.6009], ["Si", 0.6682, 0.3355, 0.6016], ["Si", 0.8371, 0.6736, 0.6017], ["Si", 0.8368, 0.1699, 0.6], ["C", 0.1692, 0.6703, 0.5874], ["C", 0.337, 0.0051, 0.588], ["C", 0.1721, 0.1721, 0.5884], ["C", 0.3372, 0.5042, 0.588], ["C", 0.5025, 0.8356, 0.5869], ["C", 0.5032, 0.3357, 0.5872], ["C", 0.6693, 0.6701, 0.5875], ["C", 0.8353, 0.0019, 0.5868], ["C", 0.6696, 0.1698, 0.5874], ["C", 0.8348, 0.5042, 0.5884], ["C", 0.0021, 0.8384, 0.5867], ["C", 0.0021, 0.3372, 0.5873], ["Si", 0.167, 0.667, 0.5459], ["Si", 0.334, 0.0014, 0.5462], ["Si", 0.1681, 0.1678, 0.5464], ["Si", 0.3339, 0.5006, 0.5463], ["Si", 0.5002, 0.8333, 0.5456], ["Si", 0.5002, 0.3334, 0.5461], ["Si", 0.6669, 0.667, 0.546], ["Si", 0.8336, 0.0, 0.5455], ["Si", 0.667, 0.1674, 0.5458], ["Si", 0.8333, 0.5007, 0.5464], ["Si", 0.0, 0.834, 0.5456], ["Si", 0.0004, 0.3341, 0.546], ["C", 0.1667, 0.5, 0.532], ["C", 0.3333, 0.8333, 0.532], ["C", 0.1667, 1.0, 0.532], ["C", 0.3333, 0.3333, 0.532], ["C", 0.5, 0.6667, 0.532], ["C", 0.5, 0.1667, 0.532], ["C", 0.6667, 0.5, 0.532], ["C", 0.8333, 0.8333, 0.532], ["C", 0.6667, 1.0, 0.532], ["C", 0.8333, 0.3333, 0.532], ["C", 0.0, 0.6667, 0.532], ["C", 0.0, 0.1667, 0.532], ["Si", 0.1667, 0.5, 0.4905], ["Si", 0.3333, 0.8333, 0.4905], ["Si", 0.1667, 1.0, 0.4905], ["Si", 0.3333, 0.3333, 0.4905], ["Si", 0.5, 0.6667, 0.4905], ["Si", 0.5, 0.1667, 0.4905], ["Si", 0.6667, 0.5, 0.4905], ["Si", 0.8333, 0.8333, 0.4905], ["Si", 0.6667, 1.0, 0.4905], ["Si", 0.8333, 0.3333, 0.4905], ["Si", 0.0, 0.6667, 0.4905], ["Si", 0.0, 0.1667, 0.4905], ["C", 0.1667, 0.6667, 0.4766], ["C", 0.3333, 0.0, 0.4766], ["C", 0.1667, 0.1667, 0.4766], ["C", 0.3333, 0.5, 0.4766], ["C", 0.5, 0.8333, 0.4766], ["C", 0.5, 0.3333, 0.4766], ["C", 0.6667, 0.6667, 0.4766], ["C", 0.8333, 0.0, 0.4766], ["C", 0.6667, 0.1667, 0.4766], ["C", 0.8333, 0.5, 0.4766], ["C", 0.0, 0.8333, 0.4766], ["C", 0.0, 0.3333, 0.4766], ["Si", 0.1667, 0.6667, 0.4352], ["Si", 0.3333, 0.0, 0.4352], ["Si", 0.1667, 0.1667, 0.4352], ["Si", 0.3333, 0.5, 0.4352], ["Si", 0.5, 0.8333, 0.4352], ["Si", 0.5, 0.3333, 0.4352], ["Si", 0.6667, 0.6667, 0.4352], ["Si", 0.8333, 0.0, 0.4352], ["Si", 0.6667, 0.1667, 0.4352], ["Si", 0.8333, 0.5, 0.4352], ["Si", 0.0, 0.8333, 0.4352], ["Si", 0.0, 0.3333, 0.4352], ["C", 1.0, 0.5, 0.4216], ["C", 0.1667, 0.8333, 0.4216], ["C", 0.0, 0.0, 0.4216], ["C", 0.1667, 0.3333, 0.4216], ["C", 0.3333, 0.6667, 0.4216], ["C", 0.3333, 0.1667, 0.4216], ["C", 0.5, 0.5, 0.4216], ["C", 0.6667, 0.8333, 0.4216], ["C", 0.5, 1.0, 0.4216], ["C", 0.6667, 0.3333, 0.4216], ["C", 0.8333, 0.6667, 0.4216], ["C", 0.8333, 0.1667, 0.4216], ["Si", 1.0, 0.5, 0.38], ["Si", 0.1667, 0.8333, 0.38], ["Si", 0.0, 0.0, 0.38], ["Si", 0.1667, 0.3333, 0.38], ["Si", 0.3333, 0.6667, 0.38], ["Si", 0.3333, 0.1667, 0.38], ["Si", 0.5, 0.5, 0.38], ["Si", 0.6667, 0.8333, 0.38], ["Si", 0.5, 1.0, 0.38], ["Si", 0.6667, 0.3333, 0.38], ["Si", 0.8333, 0.6667, 0.38], ["Si", 0.8333, 0.1667, 0.38], ["C", 0.1667, 0.6667, 0.3662], ["C", 0.3333, 0.0, 0.3662], ["C", 0.1667, 0.1667, 0.3662], ["C", 0.3333, 0.5, 0.3662], ["C", 0.5, 0.8333, 0.3662], ["C", 0.5, 0.3333, 0.3662], ["C", 0.6667, 0.6667, 0.3662], ["C", 0.8333, 0.0, 0.3662], ["C", 0.6667, 0.1667, 0.3662], ["C", 0.8333, 0.5, 0.3662], ["C", 0.0, 0.8333, 0.3662], ["C", 0.0, 0.3333, 0.3662], ["H", 0.1667, 0.6667, 0.3428], ["H", 0.3333, 0.0, 0.3428], ["H", 0.1667, 0.1667, 0.3428], ["H", 0.3333, 0.5, 0.3428], ["H", 0.5, 0.8333, 0.3428], ["H", 0.5, 0.3333, 0.3428], ["H", 0.6667, 0.6667, 0.3428], ["H", 0.8333, 0.0, 0.3428], ["H", 0.6667, 0.1667, 0.3428], ["H", 0.8333, 0.5, 0.3428], ["H", 0.0, 0.8333, 0.3428], ["H", 0.0, 0.3333, 0.3428], ["Si", 0.0033, 0.5027, 0.9987], ["Si", 0.1654, 0.8368, 0.0009], ["Si", 0.9995, 0.0012, 0.9996], ["Si", 0.1685, 0.3365, 0.002], ["Si", 0.3346, 0.6709, 1.0], ["Si", 0.3327, 0.1709, 0.0015], ["Si", 0.4994, 0.5086, 0.9993], ["Si", 0.6653, 0.8376, 0.9983], ["Si", 0.4984, 0.006, 0.9989], ["Si", 0.6607, 0.3321, 0.9986], ["Si", 0.8378, 0.6748, 0.9984], ["Si", 0.8329, 0.172, 0.0005], ["C", 0.1667, 0.6697, 0.0134], ["C", 0.3327, 0.0028, 0.0142], ["C", 0.1645, 0.1676, 0.0141], ["C", 0.3338, 0.5045, 0.0146], ["C", 0.5005, 0.8389, 0.0129], ["C", 0.4997, 0.3397, 0.0137], ["C", 0.669, 0.6726, 0.013], ["C", 0.8329, 0.0023, 0.0129], ["C", 0.6646, 0.1697, 0.0137], ["C", 0.833, 0.5017, 0.0112], ["C", 0.0001, 0.8371, 0.0144], ["C", 0.0012, 0.3373, 0.0142], ["Si", 0.1665, 0.6669, 0.0549], ["Si", 0.3335, 0.0002, 0.0553], ["Si", 0.1659, 0.1663, 0.0554], ["Si", 0.3338, 0.501, 0.0555], ["Si", 0.5004, 0.8346, 0.0547], ["Si", 0.5004, 0.3349, 0.055], ["Si", 0.6673, 0.668, 0.0545], ["Si", 0.8329, 0.9997, 0.0547], ["Si", 0.6659, 0.1671, 0.055], ["Si", 0.8331, 0.5, 0.0541], ["Si", 0.9996, 0.8338, 0.0553], ["Si", 0.0001, 0.3343, 0.0553], ["C", 0.1667, 0.5, 0.0689], ["C", 0.3333, 0.8333, 0.0689], ["C", 0.1667, 1.0, 0.0689], ["C", 0.3333, 0.3333, 0.0689], ["C", 0.5, 0.6667, 0.0689], ["C", 0.5, 0.1667, 0.0689], ["C", 0.6667, 0.5, 0.0689], ["C", 0.8333, 0.8333, 0.0689], ["C", 0.6667, 1.0, 0.0689], ["C", 0.8333, 0.3333, 0.0689], ["C", 0.0, 0.6667, 0.0689], ["C", 0.0, 0.1667, 0.0689], ["Si", 0.1667, 0.5, 0.1104], ["Si", 0.3333, 0.8333, 0.1104], ["Si", 0.1667, 1.0, 0.1104], ["Si", 0.3333, 0.3333, 0.1104], ["Si", 0.5, 0.6667, 0.1104], ["Si", 0.5, 0.1667, 0.1104], ["Si", 0.6667, 0.5, 0.1104], ["Si", 0.8333, 0.8333, 0.1104], ["Si", 0.6667, 1.0, 0.1104], ["Si", 0.8333, 0.3333, 0.1104], ["Si", 0.0, 0.6667, 0.1104], ["Si", 0.0, 0.1667, 0.1104], ["C", 0.1667, 0.6667, 0.1242], ["C", 0.3333, 0.0, 0.1242], ["C", 0.1667, 0.1667, 0.1242], ["C", 0.3333, 0.5, 0.1242], ["C", 0.5, 0.8333, 0.1242], ["C", 0.5, 0.3333, 0.1242], ["C", 0.6667, 0.6667, 0.1242], ["C", 0.8333, 0.0, 0.1242], ["C", 0.6667, 0.1667, 0.1242], ["C", 0.8333, 0.5, 0.1242], ["C", 0.0, 0.8333, 0.1242], ["C", 0.0, 0.3333, 0.1242], ["Si", 0.1667, 0.6667, 0.1656], ["Si", 0.3333, 0.0, 0.1656], ["Si", 0.1667, 0.1667, 0.1656], ["Si", 0.3333, 0.5, 0.1656], ["Si", 0.5, 0.8333, 0.1656], ["Si", 0.5, 0.3333, 0.1656], ["Si", 0.6667, 0.6667, 0.1656], ["Si", 0.8333, 0.0, 0.1656], ["Si", 0.6667, 0.1667, 0.1656], ["Si", 0.8333, 0.5, 0.1656], ["Si", 0.0, 0.8333, 0.1656], ["Si", 0.0, 0.3333, 0.1656], ["C", 1.0, 0.5, 0.1793], ["C", 0.1667, 0.8333, 0.1793], ["C", 0.0, 0.0, 0.1793], ["C", 0.1667, 0.3333, 0.1793], ["C", 0.3333, 0.6667, 0.1793], ["C", 0.3333, 0.1667, 0.1793], ["C", 0.5, 0.5, 0.1793], ["C", 0.6667, 0.8333, 0.1793], ["C", 0.5, 1.0, 0.1793], ["C", 0.6667, 0.3333, 0.1793], ["C", 0.8333, 0.6667, 0.1793], ["C", 0.8333, 0.1667, 0.1793], ["Si", 1.0, 0.5, 0.2208], ["Si", 0.1667, 0.8333, 0.2208], ["Si", 0.0, 0.0, 0.2208], ["Si", 0.1667, 0.3333, 0.2208], ["Si", 0.3333, 0.6667, 0.2208], ["Si", 0.3333, 0.1667, 0.2208], ["Si", 0.5, 0.5, 0.2208], ["Si", 0.6667, 0.8333, 0.2208], ["Si", 0.5, 1.0, 0.2208], ["Si", 0.6667, 0.3333, 0.2208], ["Si", 0.8333, 0.6667, 0.2208], ["Si", 0.8333, 0.1667, 0.2208], ["C", 0.1667, 0.6667, 0.2347], ["C", 0.3333, 0.0, 0.2347], ["C", 0.1667, 0.1667, 0.2347], ["C", 0.3333, 0.5, 0.2347], ["C", 0.5, 0.8333, 0.2347], ["C", 0.5, 0.3333, 0.2347], ["C", 0.6667, 0.6667, 0.2347], ["C", 0.8333, 0.0, 0.2347], ["C", 0.6667, 0.1667, 0.2347], ["C", 0.8333, 0.5, 0.2347], ["C", 0.0, 0.8333, 0.2347], ["C", 0.0, 0.3333, 0.2347], ["H", 0.1667, 0.6667, 0.2581], ["H", 0.3333, 0.0, 0.2581], ["H", 0.1667, 0.1667, 0.2581], ["H", 0.3333, 0.5, 0.2581], ["H", 0.5, 0.8333, 0.2581], ["H", 0.5, 0.3333, 0.2581], ["H", 0.6667, 0.6667, 0.2581], ["H", 0.8333, 0.0, 0.2581], ["H", 0.6667, 0.1667, 0.2581], ["H", 0.8333, 0.5, 0.2581], ["H", 0.0, 0.8333, 0.2581], ["H", 0.0, 0.3333, 0.2581], ["O", 0.9995, 0.0099, 0.6373], ["O", 0.6097, 0.6556, 0.912], ["O", 0.1767, 0.3408, 0.9659], ["Ta", 0.5667, 0.3167, 0.6742], ["O", 0.9323, 0.42, 0.702], ["O", 0.2139, 0.2001, 0.7948], ["Dy", 0.1413, 0.5863, 0.674], ["O", 0.9851, 0.9888, 0.9075], ["O", 0.1854, 0.4276, 0.7035], ["Ta", 0.1343, 0.4416, 0.9379], ["O", 0.1496, 0.0578, 0.8608], ["Ta", 0.9351, 0.8652, 0.7727], ["O", 0.4505, 0.9876, 0.7494], ["O", 0.4286, 0.2639, 0.8285], ["Ta", 0.0586, 0.6066, 0.8087], ["O", 0.4103, 0.4726, 0.7618], ["O", 0.1616, 0.0068, 0.6871], ["O", 0.8345, 0.1787, 0.9656], ["O", 0.7111, 0.4899, 0.6901], ["Dy", 0.4701, 0.9094, 0.796], ["O", 0.4903, 0.6987, 0.6887], ["O", 0.7952, 0.1565, 0.7347], ["O", 0.4904, 0.3154, 0.9145], ["O", 0.3264, 0.8313, 0.6847], ["O", 0.7476, 0.3758, 0.7525], ["O", 0.2584, 0.0127, 0.9197], ["Ta", 0.8912, 0.6409, 0.8695], ["O", 0.9401, 0.0928, 0.8316], ["Ta", 0.6074, 0.0122, 0.873], ["O", 0.3427, 0.6857, 0.6376], ["O", 0.503, 0.7493, 0.7674], ["O", 0.3326, 0.9763, 0.8193], ["O", 0.1705, 0.3478, 0.6375], ["O", 0.5211, 0.5013, 0.6371], ["O", 0.0605, 0.6716, 0.8477], ["O", 0.5351, 0.1103, 0.8993], ["Ta", 0.0713, 0.8943, 0.9334], ["O", 0.5031, 0.531, 0.9638], ["Dy", 0.9158, 0.1863, 0.7896], ["Dy", 0.2775, 0.5768, 0.746], ["O", 0.5666, 0.1882, 0.7035], ["O", 0.4872, 0.2335, 0.7688], ["O", 0.6564, 0.8429, 0.9617], ["O", 0.155, 0.6657, 0.7295], ["O", 0.1505, 0.8394, 0.9652], ["O", 0.6329, 0.3184, 0.9627], ["O", 0.8542, 0.7939, 0.8586], ["O", 0.5991, 0.5014, 0.7984], ["O", 0.0609, 0.9149, 0.8056], ["O", 0.9483, 0.0349, 0.7629], ["Ta", 0.2306, 0.0689, 0.8239], ["O", 0.026, 0.5017, 0.9625], ["O", 0.9558, 0.4053, 0.8098], ["O", 0.7938, 0.0326, 0.8825], ["Ta", 0.4914, 0.7053, 0.9316], ["O", 0.8376, 0.1502, 0.6358], ["Dy", 0.5854, 0.3122, 0.8716], ["Ta", 0.4493, 0.147, 0.9365], ["O", 0.3018, 0.5604, 0.9148], ["O", 0.0026, 0.7454, 0.9051], ["O", 0.0092, 0.5096, 0.6372], ["O", 0.0428, 0.8394, 0.7438], ["O", 0.847, 0.6995, 0.6376], ["O", 0.6596, 0.3232, 0.6375], ["O", 0.2395, 0.6779, 0.7917], ["Ta", 0.4817, 0.8419, 0.6652], ["O", 0.8512, 0.8591, 0.6818], ["O", 0.4898, 0.0241, 0.963], ["O", 0.541, 0.8707, 0.9088], ["O", 0.5223, 0.8853, 0.8429], ["O", 0.356, 0.1892, 0.6396], ["Ta", 0.6129, 0.6575, 0.7731], ["O", 0.9984, 0.9941, 0.963], ["O", 0.0075, 0.2911, 0.916], ["O", 0.9284, 0.6245, 0.7848], ["Dy", 0.7218, 0.3653, 0.8017], ["O", 0.7674, 0.4968, 0.8419], ["Ta", 0.9418, 0.9948, 0.8649], ["Dy", 0.9023, 0.5875, 0.7287], ["O", 0.0647, 0.3611, 0.7565], ["O", 0.6788, 0.1378, 0.7867], ["Dy", 0.6712, 0.519, 0.9366], ["Dy", 0.2178, 0.2369, 0.6701], ["Ta", 0.8313, 0.0185, 0.6645], ["O", 0.3395, 0.6675, 0.9644], ["O", 0.8509, 0.6893, 0.9627], ["Dy", 0.2452, 0.901, 0.7207], ["O", 0.4263, 0.3496, 0.6901], ["O", 0.3342, 0.1703, 0.966], ["O", 0.668, 0.8421, 0.6377], ["O", 0.9817, 0.1554, 0.6901], ["Dy", 0.8426, 0.0473, 0.9333], ["Ta", 0.0224, 0.8514, 0.6637], ["Ta", 0.6294, 0.1722, 0.743], ["O", 0.7529, 0.7978, 0.7973], ["Dy", 0.6475, 0.6461, 0.6707], ["O", 0.6666, 0.1833, 0.85], ["Ta", 0.9897, 0.3002, 0.7177], ["Ta", 0.4131, 0.3313, 0.7871], ["O", 0.0173, 0.7092, 0.6878], ["O", 0.7572, 0.6959, 0.7457], ["O", 0.5054, 0.9897, 0.6363], ["O", 0.7732, 0.4923, 0.8961], ["O", 0.6671, 0.9896, 0.6838], ["O", 0.152, 0.842, 0.6358]]}, "structure_after_r2scan": {"lattice_angstrom": [[9.228, 5.328, 0.0], [-9.228, 5.328, 0.0], [0.0, 0.0, 45.607]], "sites_fractional": [["Si", 0.0001, 0.4994, 0.6019], ["Si", 0.1664, 0.8335, 0.5997], ["Si", 0.0026, 0.0011, 0.6004], ["Si", 0.1677, 0.336, 0.6026], ["Si", 0.3336, 0.6658, 0.6003], ["Si", 0.3401, 0.1689, 0.6031], ["Si", 0.502, 0.4974, 0.6012], ["Si", 0.6663, 0.8307, 0.5998], ["Si", 0.5011, 0.997, 0.6012], ["Si", 0.6663, 0.331, 0.6015], ["Si", 0.8349, 0.6681, 0.6011], ["Si", 0.8355, 0.165, 0.6004], ["C", 0.1671, 0.6665, 0.5872], ["C", 0.3356, 0.0008, 0.588], ["C", 0.1706, 0.1684, 0.5888], ["C", 0.3348, 0.4996, 0.5878], ["C", 0.5008, 0.8316, 0.5868], ["C", 0.5017, 0.3319, 0.5871], ["C", 0.6676, 0.6658, 0.5872], ["C", 0.8343, 0.9979, 0.5869], ["C", 0.668, 0.1652, 0.5878], ["C", 0.833, 0.4996, 0.5882], ["C", 0.0004, 0.8342, 0.5866], ["C", 0.0005, 0.3329, 0.5876], ["Si", 0.1666, 0.6664, 0.5458], ["Si", 0.3339, 0.0006, 0.5461], ["Si", 0.1678, 0.1672, 0.5465], ["Si", 0.3334, 0.4996, 0.5461], ["Si", 0.5, 0.8328, 0.5455], ["Si", 0.5, 0.3328, 0.5459], ["Si", 0.6667, 0.6663, 0.5457], ["Si", 0.8335, 0.9994, 0.5455], ["Si", 0.6668, 0.1665, 0.546], ["Si", 0.8329, 0.4997, 0.5463], ["Si", 0.9997, 0.8335, 0.5455], ["Si", 0.0001, 0.3333, 0.5461], ["C", 0.1667, 0.5, 0.532], ["C", 0.3333, 0.8333, 0.532], ["C", 0.1667, 1.0, 0.532], ["C", 0.3333, 0.3333, 0.532], ["C", 0.5, 0.6667, 0.532], ["C", 0.5, 0.1667, 0.532], ["C", 0.6667, 0.5, 0.532], ["C", 0.8333, 0.8333, 0.532], ["C", 0.6667, 1.0, 0.532], ["C", 0.8333, 0.3333, 0.532], ["C", 0.0, 0.6667, 0.532], ["C", 0.0, 0.1667, 0.532], ["Si", 0.1667, 0.5, 0.4905], ["Si", 0.3333, 0.8333, 0.4905], ["Si", 0.1667, 1.0, 0.4905], ["Si", 0.3333, 0.3333, 0.4905], ["Si", 0.5, 0.6667, 0.4905], ["Si", 0.5, 0.1667, 0.4905], ["Si", 0.6667, 0.5, 0.4905], ["Si", 0.8333, 0.8333, 0.4905], ["Si", 0.6667, 1.0, 0.4905], ["Si", 0.8333, 0.3333, 0.4905], ["Si", 0.0, 0.6667, 0.4905], ["Si", 0.0, 0.1667, 0.4905], ["C", 0.1667, 0.6667, 0.4766], ["C", 0.3333, 0.0, 0.4766], ["C", 0.1667, 0.1667, 0.4766], ["C", 0.3333, 0.5, 0.4766], ["C", 0.5, 0.8333, 0.4766], ["C", 0.5, 0.3333, 0.4766], ["C", 0.6667, 0.6667, 0.4766], ["C", 0.8333, 0.0, 0.4766], ["C", 0.6667, 0.1667, 0.4766], ["C", 0.8333, 0.5, 0.4766], ["C", 0.0, 0.8333, 0.4766], ["C", 0.0, 0.3333, 0.4766], ["Si", 0.1667, 0.6667, 0.4352], ["Si", 0.3333, 0.0, 0.4352], ["Si", 0.1667, 0.1667, 0.4352], ["Si", 0.3333, 0.5, 0.4352], ["Si", 0.5, 0.8333, 0.4352], ["Si", 0.5, 0.3333, 0.4352], ["Si", 0.6667, 0.6667, 0.4352], ["Si", 0.8333, 0.0, 0.4352], ["Si", 0.6667, 0.1667, 0.4352], ["Si", 0.8333, 0.5, 0.4352], ["Si", 0.0, 0.8333, 0.4352], ["Si", 0.0, 0.3333, 0.4352], ["C", 1.0, 0.5, 0.4216], ["C", 0.1667, 0.8333, 0.4216], ["C", 0.0, 0.0, 0.4216], ["C", 0.1667, 0.3333, 0.4216], ["C", 0.3333, 0.6667, 0.4216], ["C", 0.3333, 0.1667, 0.4216], ["C", 0.5, 0.5, 0.4216], ["C", 0.6667, 0.8333, 0.4216], ["C", 0.5, 1.0, 0.4216], ["C", 0.6667, 0.3333, 0.4216], ["C", 0.8333, 0.6667, 0.4216], ["C", 0.8333, 0.1667, 0.4216], ["Si", 1.0, 0.5, 0.38], ["Si", 0.1667, 0.8333, 0.38], ["Si", 0.0, 0.0, 0.38], ["Si", 0.1667, 0.3333, 0.38], ["Si", 0.3333, 0.6667, 0.38], ["Si", 0.3333, 0.1667, 0.38], ["Si", 0.5, 0.5, 0.38], ["Si", 0.6667, 0.8333, 0.38], ["Si", 0.5, 1.0, 0.38], ["Si", 0.6667, 0.3333, 0.38], ["Si", 0.8333, 0.6667, 0.38], ["Si", 0.8333, 0.1667, 0.38], ["C", 0.1667, 0.6667, 0.3662], ["C", 0.3333, 0.0, 0.3662], ["C", 0.1667, 0.1667, 0.3662], ["C", 0.3333, 0.5, 0.3662], ["C", 0.5, 0.8333, 0.3662], ["C", 0.5, 0.3333, 0.3662], ["C", 0.6667, 0.6667, 0.3662], ["C", 0.8333, 0.0, 0.3662], ["C", 0.6667, 0.1667, 0.3662], ["C", 0.8333, 0.5, 0.3662], ["C", 0.0, 0.8333, 0.3662], ["C", 0.0, 0.3333, 0.3662], ["H", 0.1667, 0.6667, 0.3428], ["H", 0.3333, 0.0, 0.3428], ["H", 0.1667, 0.1667, 0.3428], ["H", 0.3333, 0.5, 0.3428], ["H", 0.5, 0.8333, 0.3428], ["H", 0.5, 0.3333, 0.3428], ["H", 0.6667, 0.6667, 0.3428], ["H", 0.8333, 0.0, 0.3428], ["H", 0.6667, 0.1667, 0.3428], ["H", 0.8333, 0.5, 0.3428], ["H", 0.0, 0.8333, 0.3428], ["H", 0.0, 0.3333, 0.3428], ["Si", 0.0024, 0.4993, 0.9985], ["Si", 0.1641, 0.833, 0.0011], ["Si", 0.998, 0.9982, 0.9999], ["Si", 0.1674, 0.3334, 0.002], ["Si", 0.3335, 0.6675, 0.9999], ["Si", 0.3309, 0.1676, 0.0017], ["Si", 0.4988, 0.5052, 0.9993], ["Si", 0.664, 0.8344, 0.9985], ["Si", 0.4969, 0.0025, 0.999], ["Si", 0.659, 0.3275, 0.9985], ["Si", 0.837, 0.672, 0.9984], ["Si", 0.832, 0.1687, 0.0003], ["C", 0.166, 0.6667, 0.0132], ["C", 0.3314, 0.0, 0.0141], ["C", 0.1634, 0.165, 0.014], ["C", 0.3332, 0.5015, 0.0144], ["C", 0.4992, 0.836, 0.0127], ["C", 0.4985, 0.3365, 0.0135], ["C", 0.6684, 0.6697, 0.0127], ["C", 0.8317, 0.9996, 0.0129], ["C", 0.6639, 0.1664, 0.0136], ["C", 0.8319, 0.4989, 0.0107], ["C", 0.999, 0.8342, 0.0143], ["C", 0.0002, 0.3344, 0.0141], ["Si", 0.1665, 0.6663, 0.0549], ["Si", 0.3332, 0.9998, 0.0553], ["Si", 0.1656, 0.1658, 0.0555], ["Si", 0.3337, 0.5004, 0.0554], ["Si", 0.5001, 0.8341, 0.0547], ["Si", 0.5001, 0.3344, 0.0549], ["Si", 0.6673, 0.6675, 0.0546], ["Si", 0.8327, 0.9992, 0.0548], ["Si", 0.6658, 0.1665, 0.0549], ["Si", 0.8329, 0.4994, 0.054], ["Si", 0.9993, 0.8334, 0.0554], ["Si", 0.9999, 0.3338, 0.0552], ["C", 0.1667, 0.5, 0.0689], ["C", 0.3333, 0.8333, 0.0689], ["C", 0.1667, 1.0, 0.0689], ["C", 0.3333, 0.3333, 0.0689], ["C", 0.5, 0.6667, 0.0689], ["C", 0.5, 0.1667, 0.0689], ["C", 0.6667, 0.5, 0.0689], ["C", 0.8333, 0.8333, 0.0689], ["C", 0.6667, 1.0, 0.0689], ["C", 0.8333, 0.3333, 0.0689], ["C", 0.0, 0.6667, 0.0689], ["C", 0.0, 0.1667, 0.0689], ["Si", 0.1667, 0.5, 0.1104], ["Si", 0.3333, 0.8333, 0.1104], ["Si", 0.1667, 1.0, 0.1104], ["Si", 0.3333, 0.3333, 0.1104], ["Si", 0.5, 0.6667, 0.1104], ["Si", 0.5, 0.1667, 0.1104], ["Si", 0.6667, 0.5, 0.1104], ["Si", 0.8333, 0.8333, 0.1104], ["Si", 0.6667, 1.0, 0.1104], ["Si", 0.8333, 0.3333, 0.1104], ["Si", 0.0, 0.6667, 0.1104], ["Si", 0.0, 0.1667, 0.1104], ["C", 0.1667, 0.6667, 0.1242], ["C", 0.3333, 0.0, 0.1242], ["C", 0.1667, 0.1667, 0.1242], ["C", 0.3333, 0.5, 0.1242], ["C", 0.5, 0.8333, 0.1242], ["C", 0.5, 0.3333, 0.1242], ["C", 0.6667, 0.6667, 0.1242], ["C", 0.8333, 0.0, 0.1242], ["C", 0.6667, 0.1667, 0.1242], ["C", 0.8333, 0.5, 0.1242], ["C", 0.0, 0.8333, 0.1242], ["C", 0.0, 0.3333, 0.1242], ["Si", 0.1667, 0.6667, 0.1656], ["Si", 0.3333, 0.0, 0.1656], ["Si", 0.1667, 0.1667, 0.1656], ["Si", 0.3333, 0.5, 0.1656], ["Si", 0.5, 0.8333, 0.1656], ["Si", 0.5, 0.3333, 0.1656], ["Si", 0.6667, 0.6667, 0.1656], ["Si", 0.8333, 0.0, 0.1656], ["Si", 0.6667, 0.1667, 0.1656], ["Si", 0.8333, 0.5, 0.1656], ["Si", 0.0, 0.8333, 0.1656], ["Si", 0.0, 0.3333, 0.1656], ["C", 1.0, 0.5, 0.1793], ["C", 0.1667, 0.8333, 0.1793], ["C", 0.0, 0.0, 0.1793], ["C", 0.1667, 0.3333, 0.1793], ["C", 0.3333, 0.6667, 0.1793], ["C", 0.3333, 0.1667, 0.1793], ["C", 0.5, 0.5, 0.1793], ["C", 0.6667, 0.8333, 0.1793], ["C", 0.5, 1.0, 0.1793], ["C", 0.6667, 0.3333, 0.1793], ["C", 0.8333, 0.6667, 0.1793], ["C", 0.8333, 0.1667, 0.1793], ["Si", 1.0, 0.5, 0.2208], ["Si", 0.1667, 0.8333, 0.2208], ["Si", 0.0, 0.0, 0.2208], ["Si", 0.1667, 0.3333, 0.2208], ["Si", 0.3333, 0.6667, 0.2208], ["Si", 0.3333, 0.1667, 0.2208], ["Si", 0.5, 0.5, 0.2208], ["Si", 0.6667, 0.8333, 0.2208], ["Si", 0.5, 1.0, 0.2208], ["Si", 0.6667, 0.3333, 0.2208], ["Si", 0.8333, 0.6667, 0.2208], ["Si", 0.8333, 0.1667, 0.2208], ["C", 0.1667, 0.6667, 0.2347], ["C", 0.3333, 0.0, 0.2347], ["C", 0.1667, 0.1667, 0.2347], ["C", 0.3333, 0.5, 0.2347], ["C", 0.5, 0.8333, 0.2347], ["C", 0.5, 0.3333, 0.2347], ["C", 0.6667, 0.6667, 0.2347], ["C", 0.8333, 0.0, 0.2347], ["C", 0.6667, 0.1667, 0.2347], ["C", 0.8333, 0.5, 0.2347], ["C", 0.0, 0.8333, 0.2347], ["C", 0.0, 0.3333, 0.2347], ["H", 0.1667, 0.6667, 0.2581], ["H", 0.3333, 0.0, 0.2581], ["H", 0.1667, 0.1667, 0.2581], ["H", 0.3333, 0.5, 0.2581], ["H", 0.5, 0.8333, 0.2581], ["H", 0.5, 0.3333, 0.2581], ["H", 0.6667, 0.6667, 0.2581], ["H", 0.8333, 0.0, 0.2581], ["H", 0.6667, 0.1667, 0.2581], ["H", 0.8333, 0.5, 0.2581], ["H", 0.0, 0.8333, 0.2581], ["H", 0.0, 0.3333, 0.2581], ["O", 0.998, 0.9998, 0.6376], ["O", 0.6085, 0.6402, 0.9118], ["O", 0.1743, 0.3334, 0.9657], ["Ta", 0.5539, 0.2912, 0.6738], ["O", 0.9203, 0.3893, 0.7016], ["O", 0.1957, 0.1612, 0.7941], ["Dy", 0.1376, 0.5583, 0.6735], ["O", 0.9661, 0.9636, 0.9076], ["O", 0.1756, 0.4003, 0.7049], ["Ta", 0.1312, 0.4331, 0.938], ["O", 0.1306, 0.0269, 0.8601], ["Ta", 0.9157, 0.8238, 0.7729], ["O", 0.4366, 0.9484, 0.7483], ["O", 0.4147, 0.2254, 0.8262], ["Ta", 0.0341, 0.5686, 0.8091], ["O", 0.3922, 0.4325, 0.7599], ["O", 0.1542, 0.9847, 0.6878], ["O", 0.8331, 0.1729, 0.9653], ["O", 0.6989, 0.4651, 0.6902], ["Dy", 0.4526, 0.8737, 0.7961], ["O", 0.4851, 0.6803, 0.6866], ["O", 0.7847, 0.1272, 0.7358], ["O", 0.4836, 0.3001, 0.9147], ["O", 0.3149, 0.8049, 0.6848], ["O", 0.7294, 0.3382, 0.7541], ["O", 0.24, 0.9966, 0.9206], ["Ta", 0.8752, 0.6138, 0.8698], ["O", 0.9204, 0.0558, 0.8302], ["Ta", 0.5958, 0.9932, 0.8732], ["O", 0.338, 0.6746, 0.6369], ["O", 0.4815, 0.7069, 0.7693], ["O", 0.3102, 0.9357, 0.8184], ["O", 0.1686, 0.342, 0.6382], ["O", 0.5142, 0.4947, 0.6365], ["O", 0.04, 0.6347, 0.8485], ["O", 0.5125, 0.0848, 0.8982], ["Ta", 0.0515, 0.8714, 0.9348], ["O", 0.5053, 0.5268, 0.9635], ["Dy", 0.8928, 0.1484, 0.7885], ["Dy", 0.2563, 0.5413, 0.7483], ["O", 0.5582, 0.1636, 0.7033], ["O", 0.4603, 0.1878, 0.7652], ["O", 0.6558, 0.8363, 0.9617], ["O", 0.1386, 0.6314, 0.7292], ["O", 0.1463, 0.8292, 0.9653], ["O", 0.6294, 0.3097, 0.9627], ["O", 0.8366, 0.7671, 0.8592], ["O", 0.5788, 0.4564, 0.7965], ["O", 0.0452, 0.8792, 0.805], ["O", 0.9278, 0.9931, 0.7631], ["Ta", 0.2137, 0.0344, 0.8236], ["O", 0.0237, 0.4952, 0.9623], ["O", 0.9306, 0.3671, 0.8096], ["O", 0.7864, 0.0229, 0.882], ["Ta", 0.4902, 0.6887, 0.9323], ["O", 0.8361, 0.1412, 0.6363], ["Dy", 0.5684, 0.2895, 0.8717], ["Ta", 0.4327, 0.1291, 0.9367], ["O", 0.3027, 0.5466, 0.9149], ["O", 0.9823, 0.7217, 0.9057], ["O", 0.0059, 0.5035, 0.637], ["O", 0.0206, 0.7992, 0.7431], ["O", 0.842, 0.6874, 0.6371], ["O", 0.6559, 0.3157, 0.6375], ["O", 0.2145, 0.6352, 0.7922], ["Ta", 0.4739, 0.8252, 0.6648], ["O", 0.8452, 0.842, 0.681], ["O", 0.4837, 0.0158, 0.9629], ["O", 0.539, 0.8549, 0.909], ["O", 0.514, 0.8654, 0.8432], ["O", 0.3553, 0.1794, 0.6395], ["Ta", 0.5937, 0.6152, 0.7723], ["O", 0.9928, 0.9864, 0.9629], ["O", 0.0062, 0.2824, 0.916], ["O", 0.911, 0.5931, 0.7847], ["Dy", 0.6968, 0.3195, 0.8041], ["O", 0.7473, 0.4721, 0.8418], ["Ta", 0.9244, 0.9675, 0.8652], ["Dy", 0.8855, 0.553, 0.7277], ["O", 0.0516, 0.3255, 0.7575], ["O", 0.6558, 0.0967, 0.7869], ["Dy", 0.6717, 0.5052, 0.9367], ["Dy", 0.2077, 0.2156, 0.6693], ["Ta", 0.8224, 0.0004, 0.6636], ["O", 0.3388, 0.6611, 0.9642], ["O", 0.8516, 0.6868, 0.9621], ["Dy", 0.2272, 0.8666, 0.7207], ["O", 0.4158, 0.3263, 0.6899], ["O", 0.3284, 0.1644, 0.9659], ["O", 0.6645, 0.8317, 0.6372], ["O", 0.9733, 0.1323, 0.6902], ["Dy", 0.8333, 0.0351, 0.9336], ["Ta", 0.0155, 0.8308, 0.6639], ["Ta", 0.6132, 0.1371, 0.7425], ["O", 0.7348, 0.75, 0.7972], ["Dy", 0.6444, 0.6275, 0.6704], ["O", 0.6534, 0.1644, 0.8492], ["Ta", 0.9789, 0.2718, 0.7181], ["Ta", 0.3932, 0.2888, 0.7847], ["O", 0.01, 0.6859, 0.6874], ["O", 0.7341, 0.6569, 0.7441], ["O", 0.4997, 0.9785, 0.6368], ["O", 0.7616, 0.462, 0.8959], ["O", 0.6599, 0.9722, 0.6837], ["O", 0.1487, 0.8355, 0.6356]]}, "definitions": "The barrier for holes is the channel's valence edge less the insulator's, and that for electrons is the insulator's conduction edge less the channel's. By our own rule, the glass's valence edge passes over one filled level for every 20 anions, which in oxides usually puts it 0.2 to 0.7 eV under the highest, and with nitrogen can put it further. Its conduction edge passes over up to as many empty levels that are spread over fewer than ten atoms.", "run_times": ["r²SCAN and HSE06 on the channel's crystal in our DFT code (8 atoms): 8 s on 16 vCPUs (Intel Xeon).", "melt, quench and vibrations of the glass with PET-MAD, 6 runs (93 atoms): 1,343 to 2,155 s each on 4 vCPUs (AMD EPYC).", "r²SCAN relaxation of the glass in our DFT code, 6 runs (93 atoms): 147 to 464 s each on 16 vCPUs (AMD EPYC, Intel Xeon).", "levels of the glass in our DFT code, once with HSE06 and twice with dielectric-dependent PBE0, 6 runs (93 atoms): 203 to 456 s each on 16 vCPUs (AMD EPYC, Intel Xeon).", "melt and quench of the insulator on the channel with PET-MAD, 10 runs (273 atoms): 717 to 4,980 s each on 16 vCPUs (AMD EPYC, Intel Xeon).", "r²SCAN relaxation of the stack in our DFT code, 10 runs (369 atoms): 202 to 320 s each on 16 vCPUs (AMD EPYC)."]}